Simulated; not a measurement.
{"formula": "Bi2(SO4)3", "space_group": "R-3c", "property": "phonon spectrum", "method": {"name": "harmonic phonons by finite displacements in r²SCAN", "program": "Our DFT code for the forces and phonopy 4.13 for the interpolation, with our own scripts for the force constants and sums", "known_error": "In our tests of r²SCAN, 11 of 136 crystals with a measured structure had an imaginary mode, and in 7 crystals whose lowest mode was at 20i to 73i cm⁻¹, VASP's lay within 9 cm⁻¹ of it."}, "notes": ["The force constants are from frozen waves at 4 distinct wavevectors, on a superlattice that is at least 18 Å across.", "The LO–TO splitting is from Born charges and ε∞ found by perturbation theory in our DFT code with r²SCAN.", "The optical frequencies at Γ are without the shift of the longitudinal modes.", "The zone's boundary is listed only where a wave doubles the cell.", "The dispersion's lines are in the reciprocal axes of the conventional cell, and run from Γ up to the wave that doubles the primitive cell. A point with * is interpolated, which is least sure for the lowest branches, and can make a real mode imaginary. At ζ = 0 the longitudinal modes have their shift for that direction. A mode with * that lies below the lowest calculated one may be the interpolation's own error. Only the lowest and the highest modes are listed, and … stands for the rest.", "A negative frequency is an imaginary one.", "Wavevectors q are in the reciprocal axes of the conventional cell.", "The vibrations are calculated without spin–orbit coupling, which can shift them with such heavy atoms.", "The remaining notes are on the crystal's structure and ground state.", "With spin–orbit coupling a gap in r²SCAN is usually too narrow, so it needn't be nearer the real one than the gap without."], "caution": "Some of these results are doubtful; see the notes after them.", "structure": {"cell": {"a": 9.343, "c": 23.494}, "sites": [["Bi", "12c", 0, 0, 0.1424], ["S", "18e", 0.3, 0, 0.25], ["O", "36f", -0.0016, 0.2104, 0.1982], ["O", "36f", 0.016, 0.2001, 0.9184]], "relaxed_in": "r²SCAN", "starting_structure": "a calculated one from the Alexandria database"}, "values": {"has_imaginary_modes": true, "most_imaginary_frequency_cm-1": -46, "most_imaginary_at": "Γ", "highest_frequency_cm-1": 1247, "optical_frequencies_at_gamma_cm-1": [-46, -45, -45, -44, -37, -37, 38, 39, 39, 40, 40, 49, 55, 55, 60, 60, 60, 60, 77, 77, 78, 84, 102, 103, 103, 108, 108, 108, 125, 125, 139, 139, 149, 149, 165, 166, 170, 170, 180, 198, 198, 210, 210, 216, 274, 406, 406, 408, 410, 410, 411, 429, 429, 434, 434, 440, 442, 576, 576, 576, 581, 581, 583, 585, 585, 587, 587, 588, 591, 621, 622, 622, 625, 625, 631, 1018, 1018, 1018, 1019, 1019, 1032, 1045, 1045, 1048, 1048, 1054, 1070, 1071, 1071, 1077, 1086, 1086, 1095, 1095, 1109, 1109, 1196, 1210, 1221], "highest_longitudinal_frequency_at_gamma_cm-1": 1247, "frequencies_at_zone_boundary_cm-1": {"q = (0, 1/2, 1)": [-45, -45, -42, -41, -22, -21, -17, 16, 21, 24, 33, 33, 37, 38, 40, 44, 48, 52, 64, 65, 65, 68, 73, 78, 95, 97, 99, 105, 106, 110, 115, 120, 125, 142, 154, 156, 158, 158, 165, 169, 176, 178, 186, 197, 227, 238, 243, 249, 406, 407, 407, 409, 411, 412, 430, 433, 436, 436, 437, 437, 578, 578, 580, 581, 583, 583, 583, 584, 585, 585, 590, 592, 620, 624, 625, 625, 626, 630, 1019, 1019, 1020, 1022, 1023, 1024, 1045, 1047, 1048, 1050, 1055, 1060, 1060, 1077, 1082, 1083, 1096, 1098, 1113, 1114, 1184, 1208, 1219, 1229], "q = (1/2, 0, 1/2)": [-45, -45, -41, -41, -18, -18, -11, -11, 23, 23, 42, 42, 48, 48, 56, 56, 63, 63, 66, 66, 69, 69, 70, 70, 92, 92, 97, 97, 102, 102, 135, 135, 142, 142, 144, 144, 166, 166, 175, 175, 183, 183, 200, 200, 220, 220, 248, 248, 406, 406, 409, 409, 411, 411, 432, 432, 435, 435, 438, 438, 578, 578, 581, 581, 582, 582, 584, 584, 585, 585, 590, 590, 621, 621, 624, 624, 629, 629, 1018, 1018, 1019, 1019, 1024, 1024, 1045, 1045, 1050, 1050, 1060, 1060, 1074, 1074, 1081, 1081, 1107, 1107, 1107, 1107, 1199, 1199, 1220, 1220], "q = (0, 0, 3/2)": [-45, -45, -45, -45, -44, -44, 33, 33, 35, 35, 35, 35, 58, 58, 58, 58, 58, 58, 66, 66, 66, 66, 67, 67, 85, 85, 98, 98, 98, 98, 144, 144, 144, 144, 155, 155, 168, 168, 168, 168, 188, 188, 194, 194, 194, 194, 273, 273, 408, 408, 408, 408, 410, 410, 431, 431, 431, 431, 440, 440, 579, 579, 579, 579, 580, 580, 588, 588, 588, 588, 589, 589, 623, 623, 623, 623, 630, 630, 1018, 1018, 1018, 1018, 1024, 1024, 1047, 1047, 1047, 1047, 1064, 1064, 1074, 1074, 1074, 1074, 1107, 1107, 1107, 1107, 1186, 1186, 1234, 1234]}, "dispersion_cm-1": {"(ζ, 0, 0)": {"ζ = 0": [-46, -45, -44, -44, -37, -37, 0, 0, 0, 38, 39, 39, 40, 41, 49, 55, 55, 59, 60, 60, "…", 1109, 1109, 1196, 1204, 1210, 1221], "ζ = 1/2*": [-49, -48, -39, -36, -22, -20, -10, -5, 18, 27, 38, 42, 43, 43, 51, 57, "…", 1111, 1195, 1205, 1212, 1227], "ζ = 3/4*": [-48, -48, -40, -40, -37, -35, 9, 24, 25, 30, 34, 38, 43, 47, 51, "…", 1112, 1177, 1205, 1221, 1234], "ζ = 3/2": [-45, -45, -42, -41, -22, -21, -17, 16, 21, 24, 33, 33, 37, 38, 40, "…", 1114, 1184, 1208, 1219, 1229]}, "(ζ, ζ, 0)": {"ζ = 0": [-46, -45, -44, -44, -37, -37, 0, 0, 0, 38, 39, 39, 40, 41, 49, 55, 55, 59, 60, 60, "…", 1109, 1109, 1196, 1204, 1210, 1221], "ζ = 7/24*": [-50, -45, -43, -38, -26, -23, -21, -9, 16, 27, 37, 42, 46, 50, 51, "…", 1112, 1196, 1207, 1211, 1226], "ζ = 1/3*": [-50, -45, -43, -38, -25, -24, -19, -13, 22, 23, 36, 41, 44, 49, 51, "…", 1112, 1192, 1207, 1214, 1227], "ζ = 1/2": [-45, -45, -42, -41, -22, -21, -17, 16, 21, 24, 33, 33, 37, 38, 40, "…", 1114, 1184, 1208, 1219, 1229]}, "(0, 0, ζ)": {"ζ = 0": [-46, -45, -45, -44, -37, -37, 0, 0, 0, 38, 39, 39, 40, 40, 49, 55, 55, 59, 59, 60, 70, 77, 77, 78, "…", 1109, 1109, 1138, 1210, 1221, 1247], "ζ = 3/4*": [-45, -45, -45, -43, -41, -41, 19, 23, 23, 37, 39, 39, 46, 46, 47, 50, 50, 62, 68, 68, 68, 74, 74, "…", 1108, 1108, 1154, 1210, 1220, 1244], "ζ = 3/2": [-45, -45, -45, -45, -43, -43, 33, 33, 35, 35, 35, 35, 58, 58, 58, 58, 58, 58, 66, 66, 66, 66, 67, 67, 85, 85, 98, 98, 98, 98, 144, 144, 144, 144, 155, 155, 168, 168, 168, 168, 188, 188, 194, 194, 194, 194, "…", 1064, 1064, 1074, 1074, 1074, 1074, 1107, 1107, 1107, 1107, 1186, 1186, 1234, 1234]}}, "density_of_states": {"bin_width_cm-1": 100, "percent_of_modes": [20, 16, 4, 0, 12, 12, 6, 0, 0, 0, 17, 4, 3], "percent_imaginary": 6.7}, "mean_frequency_cm-1": null, "zero_point_energy_meV_per_atom": null, "vibrational_entropy_J_per_K_mol_atoms": null, "isochoric_heat_capacity_J_per_K_mol_atoms": null}, "ground_state": {"method": "r²SCAN", "program": "our DFT code", "energy_above_hull_meV_per_atom": 40, "magnetic_order": "none"}, "notes_on_the_results": {"notes": ["There are imaginary modes at 4 of the 4 wavevectors that were calculated. The lowest calculated mode is 46i cm⁻¹ at Γ. It has 99% of its kinetic energy on O, and moves the atoms mostly perpendicular to c. O moves furthest. So the crystal would distort at 0 K, unless zero-point motion prevents it. Heat can make such a structure stable, which harmonic phonons can't show.", "The sums over the modes don't count as values, since they need every mode to be real. With every imaginary mode, which is 6.7% of all, taken as a real one of the same size, the sums over the zone give a mean frequency of 458 cm⁻¹, a zero-point energy of 85.2 meV per atom, and at 298 K an entropy of 25.7 and a heat capacity of 16.7 J/(K·mol of atoms). The lowest gap in the spectrum runs from 275 to 406 cm⁻¹.", "The remaining notes are on the crystal's structure and ground state.", "The crystal lies 40 meV per atom above another structure of this formula, one from the Materials Project in space group C2/c.", "Without spin–orbit coupling, a wide gap in r²SCAN of an oxide of Bi is typically within about 10% of the measured edge of absorption."]}, "run_times": {"this_property": ["Our DFT code, r²SCAN single point (34 atoms, 32 k-points): 17 s on 4 vCPUs (AMD EPYC).", "Our DFT code, r²SCAN single point, 79 runs: from 18 s (34 atoms, 32 k-points) to 75 s (68 atoms, 16 k-points) on 16 vCPUs, summing to 56 min.", "Our DFT code, r²SCAN DFPT permittivity and Born charges with their ground state (34 atoms, 16 k-points, further k-points of its own for the field's response): 27 s on 16 vCPUs (AMD EPYC).", "phonopy, phonon spectrum and thermal properties from given force constants (34 atoms): 11 s on 4 vCPUs (AMD EPYC).", "phonopy, phonon density of states from given force constants (34 atoms): 5 s on 4 vCPUs (AMD EPYC).", "phonopy, phonon dispersion from given force constants (34 atoms): 3 s on 4 vCPUs (AMD EPYC).", "Together these used 15 vCPU-hours."]}}